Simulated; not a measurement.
{"subject": "Segregation of Cl in place of Ru to the Σ5 (210)[001] symmetric tilt boundary of RuAl (CsCl type)", "series": ["Guests in place of Ru at the Σ5 (210)[001] symmetric tilt boundary of RuAl (CsCl type), in which the guest changes", "Cl in place of Ru at the grain boundaries of RuAl (CsCl type), in which the boundary changes"], "method": "Plane-wave PAW r²SCAN, at a cutoff of 450 eV, with no spin–orbit coupling, zero-point energy or entropy. The periodic cell has 204 sites and one guest for every 1.19 nm² of the boundary, 8.9 Å from its images. Its size is fixed, and its second boundary, whose atoms are held, is 11.6 Å away. The learned potential PET-MAD proposed forms at the boundary from 59 starts. r²SCAN relaxed 7 of those forms, mostly the likeliest to be lowest. The perfect crystal, in a cell of 128 sites, was searched likewise. Throughout, the perfect crystal included, the guest replaces one Ru atom. It may prefer another sort of site, which isn't compared here. A guest beside a vacancy wasn't tried, and a large one may lie lower there. Relaxations ran to 0.015 eV/Å, looser than the program's default, on 3 k-points with a Gaussian smearing of 0.25 eV. Each energy is a single point on 20 k-points, at a smearing of 0.15 eV, with a search for lower electronic states, extrapolated to no smearing. In those the program solves a few k-points and interpolates to the rest, which isn't its default, and the search's trials take a coarser mesh. The other cells' meshes are about as dense. The other methods are such single points on r²SCAN's lowest structures, scaled to their own volume of RuAl: PBEsol (390 eV, lengths × 0.9975) and RPBE (390 eV, lengths × 1.0131). Neighbours are an element's atoms up to 1.25 times as far as its nearest. A Bader charge is left out where the program warned that the basins are ill-defined. A segregation energy is a form's energy less that of the guest's lowest form in the perfect crystal, so a negative one means that the boundary binds it. Whether the guest would dissolve or precipitate isn't tested.", "known_errors": "In our tests on 6 cases in conducting compounds, twice the area moved the lowest segregation energy by 0.03 eV on average (3% of the mean size, and at most 0.05 eV), and the change in the work of separation by 0.02 eV on average (2% of the mean size, and at most 0.03 eV). Harder searches on other potentials found a form over 0.05 eV lower, in the bulk or at the boundary, in 1 of 20 random cases, and on the faces in 1 of 20. The wider cells were of NiAl, RuAl and TiN, the searches were in those, ZrN and TaN, and neither had a silicide or an antisite.", "lab_check": "Too few measurements could be compared to pass or fail our segregation energies in conducting compounds. Against the only one, a loosely measured free energy in NiAl, r²SCAN bound the guest too strongly, by 438% of the measured size.", "clean_boundary": {"method": "r²SCAN", "crystal": "CsCl type", "sigma": 5, "disorientation_deg": 36.87, "energy_J_m2": 1.198, "excess_volume_A": 0.22, "work_of_separation_J_m2": 3.83, "roomiest_hole_radius_A": 2.08, "roomiest_hole_radius_in_the_bulk_A": 1.67, "repeat_in_coincidence_cells": 2, "found_by": "A search of 1,671 trials on interatomic potentials, ranked by the learned PET-MAD, varied the grains' slide, the boundary's number of atoms and its repeat, at the crystal's composition. r²SCAN relaxed the lowest candidates, and this is the lowest of those that ended soundly, or the simplest that ties with it."}, "in_the_perfect_crystal": [{"form": "in place of Ru", "r²SCAN": {"site_without_the_guest": {"neighbours": "8 Al at a mean 2.58 Å and 6 Ru at a mean 2.98 Å", "Voronoi_volume_A3": 13.3}, "guest_off_that_site_A": 0.55, "guest_to_neighbours_A": {"Al": [2.36, 2.66, 2.66, 2.68, 2.94], "Ru": [2.63, 2.65, 2.65]}, "guest_Voronoi_volume_A3": 14.9, "largest_move_of_the_host_A": 0.32, "guest_Bader_charge_e": -0.89}}], "at_the_boundary": [{"form": "in place of Ru, 0.8 Å from the plane (the roomiest site)", "such_places_per_nm2": 2.51, "r²SCAN": {"site_without_the_guest": {"neighbours": "3 Al at a mean 2.67 Å and 8 Ru at a mean 2.77 Å", "Voronoi_volume_A3": 15.0}, "guest_off_that_site_A": 0.38, "guest_to_neighbours_A": {"Ru": [2.33, 2.33, 2.35, 2.35], "Al": [2.65, 2.82, 2.9, 3.02]}, "guest_Voronoi_volume_A3": 14.6, "largest_move_of_the_host_A": 0.24, "guest_Bader_charge_e": -0.62, "segregation_energy_eV": -1.38}}, {"form": "in place of Ru, 0.4 Å from the plane", "such_places_per_nm2": 2.51, "r²SCAN": {"site_without_the_guest": {"neighbours": "8 Al at a mean 2.67 Å and 8 Ru at a mean 3.14 Å", "Voronoi_volume_A3": 14.5}, "guest_off_that_site_A": 1.22, "guest_to_neighbours_A": {"Ru": [2.31, 2.31, 2.41], "Al": [2.74, 2.74, 2.76, 2.76, 3.12, 3.12]}, "guest_Voronoi_volume_A3": 15.5, "largest_move_of_the_host_A": 0.34, "guest_Bader_charge_e": -0.72, "segregation_energy_eV": -0.53}}, {"form": "in place of Ru, 1.9 Å from the plane", "such_places_per_nm2": 2.51, "r²SCAN": {"site_without_the_guest": {"neighbours": "8 Al at a mean 2.55 Å and 6 Ru at a mean 3.10 Å", "Voronoi_volume_A3": 13.2}, "guest_off_that_site_A": 0.6, "guest_to_neighbours_A": {"Al": [2.31, 2.61, 2.69, 2.7, 2.75], "Ru": [2.51, 2.56, 2.6]}, "guest_Voronoi_volume_A3": 14.3, "largest_move_of_the_host_A": 0.32, "segregation_energy_eV": -0.27}}, {"form": "in place of Ru, 0.2 Å from the plane", "such_places_per_nm2": 2.51, "r²SCAN": {"site_without_the_guest": {"neighbours": "10 Al at a mean 2.76 Å and 6 Ru at a mean 3.23 Å", "Voronoi_volume_A3": 14.9}, "guest_off_that_site_A": 0.76, "guest_to_neighbours_A": {"Al": [2.28, 2.35, 2.68, 2.81], "Ru": [2.38]}, "guest_Voronoi_volume_A3": 15.9, "largest_move_of_the_host_A": 0.24, "guest_Bader_charge_e": -1.1, "segregation_energy_eV": -0.22}}, {"form": "in place of Ru, 2.1 Å from the plane", "such_places_per_nm2": 2.51, "r²SCAN": {"site_without_the_guest": {"neighbours": "7 Ru at a mean 2.84 Å and 6 Al at a mean 2.62 Å", "Voronoi_volume_A3": 13.6}, "guest_off_that_site_A": 0.73, "guest_to_neighbours_A": {"Ru": [2.24, 2.24, 2.29], "Al": [2.8, 2.8, 2.82, 2.82, 3.31, 3.32]}, "guest_Voronoi_volume_A3": 14.9, "largest_move_of_the_host_A": 0.26, "guest_Bader_charge_e": -0.63, "segregation_energy_eV": -0.15}}, {"form": "in place of Ru, 1.2 Å from the plane", "such_places_per_nm2": 2.51, "r²SCAN": {"site_without_the_guest": {"neighbours": "6 Al at a mean 2.55 Å and 7 Ru at a mean 2.88 Å", "Voronoi_volume_A3": 13.2}, "guest_off_that_site_A": 1.08, "guest_to_neighbours_A": {"Ru": [2.29, 2.29, 2.31], "Al": [2.61, 2.61, 2.92, 2.92]}, "guest_Voronoi_volume_A3": 15.1, "largest_move_of_the_host_A": 0.47, "guest_Bader_charge_e": -0.72, "segregation_energy_eV": -0.13}}, {"form": "in place of Ru, 4.0 Å from the plane (the tightest site)", "such_places_per_nm2": 2.51, "r²SCAN": {"site_without_the_guest": {"neighbours": "8 Al at a mean 2.55 Å and 6 Ru at a mean 3.01 Å", "Voronoi_volume_A3": 12.9}, "guest_off_that_site_A": 0.63, "guest_to_neighbours_A": {"Al": [2.3, 2.63, 2.64, 2.69, 2.74], "Ru": [2.52, 2.54, 2.57]}, "guest_Voronoi_volume_A3": 14.0, "largest_move_of_the_host_A": 0.35, "guest_Bader_charge_e": -0.94, "segregation_energy_eV": 0.14}}], "lowest_form": {"segregation_energy_eV": {"r²SCAN": -1.38, "PBEsol": -1.45, "RPBE": -1.21}, "agreement": "The methods agree on the sign. In r²SCAN, PBEsol and RPBE the boundary binds the guest. They span 0.24 eV, or 17% of the largest."}, "cohesion": {"method": "The cell is parted at the weakest cut that was found for the clean boundary (others may be as weak) by 13 Å of vacuum, with a dipole correction, and relaxed. The change in the work of separation is the guest's energy on the faces less that in its lowest form at the boundary (Rice and Wang's measure), so a positive one strengthens it and a negative one embrittles it. This is ideal brittle parting, with no plasticity, and it matters only as far as the guest gathers there. r²SCAN relaxed 7 of the potential's forms on the faces.", "lab_check": "Too few measurements could be compared to pass or fail our changes to cohesion in conducting compounds. r²SCAN had the right sign for 0 of 2 guests that mechanical tests find to strengthen NiAl's boundaries, or for 2 of 2 with the guest left where the cut finds it. No other compound was checked.", "doubts": ["Some of these results are doubtful; see the notes after them."], "with_the_guest_in_its_lowest_form_on_or_just_under_either_face": {"form": "1.8 Å beyond the outermost plane of a face that ends in Al, with one Ru site left empty 2.9 Å away", "r²SCAN": {"site_without_the_guest": {"neighbours": "6 Al at a mean 2.54 Å and 4 Ru at a mean 3.00 Å"}, "guest_off_that_site_A": 2.93, "guest_to_neighbours_A": {"Al": [2.36, 2.37]}, "largest_move_of_the_host_A": 0.12, "guest_Bader_charge_e": -0.9, "change_in_work_function_eV": 0.06, "segregation_energy_eV": -4.69}, "change_in_work_of_separation_eV_per_guest": {"r²SCAN": -3.31, "PBEsol": -2.96, "RPBE": -3.41}, "at_this_coverage": {"r²SCAN": {"J_m2": -0.44, "percent_of_the_clean_work": -11.6}}, "agreement": "The methods agree on the sign. In r²SCAN, PBEsol and RPBE it lowers the work of separation of the boundary. They span 0.45 eV, or 13% of the largest."}, "with_the_guest_left_where_that_cut_finds_it": {"form": "0.8 Å beyond the outermost plane of a face that ends in Al, with one Ru site left empty 2.0 Å away", "r²SCAN": {"site_without_the_guest": {"neighbours": "8 Ru at a mean 2.69 Å and 3 Al at a mean 3.00 Å"}, "guest_off_that_site_A": 2.0, "guest_to_neighbours_A": {"Ru": [2.42, 2.42]}, "largest_move_of_the_host_A": 0.14, "guest_Bader_charge_e": -0.56, "change_in_work_function_eV": 0.04, "segregation_energy_eV": -3.87}, "change_in_work_of_separation_eV_per_guest": {"r²SCAN": -2.49, "PBEsol": -1.84, "RPBE": -2.32}, "at_this_coverage": {"r²SCAN": {"J_m2": -0.33, "percent_of_the_clean_work": -8.7}}, "agreement": "The methods agree on the sign. In r²SCAN, PBEsol and RPBE it lowers the work of this parting, which isn't the easiest. They span 0.65 eV, or 26% of the largest."}, "notes_on_the_results": {"doubts": ["In r²SCAN, on the faces, the cell without the guest is magnetic, which may be an artefact."]}}, "structure": {"about": "The lowest form at the boundary, relaxed in r²SCAN, in Å, from the guest outwards. The boundary is normal to z.", "cell": [[8.949, 0.0, 0.0], [0.0, 13.341, 0.0], [0.0, 0.0, 23.119]], "atoms": "Cl 0.00 0.00 0.00; Ru 1.50 0.86 -1.55; Ru -1.50 0.87 -1.55; Ru -1.48 -1.76 -0.46; Ru 1.48 -1.76 -0.46; Al 0.00 0.58 2.58; Al 0.00 -1.17 -2.56; Al 0.00 -2.54 1.40; Al 0.00 2.89 -0.88; Ru 3.20 0.14 0.37; Ru -3.20 0.14 0.37; Ru -1.52 2.43 1.57; Ru 1.52 2.43 1.57; Ru 1.50 -1.49 3.07; Ru -1.50 -1.49 3.08; Al 0.00 -3.86 -1.03; Al 2.95 -1.11 -2.49; Al -2.96 -1.11 -2.49; Al 0.00 1.56 -3.71; Al 2.96 0.63 2.71; Al -2.96 0.63 2.71; Al 2.99 -2.45 1.33; Al -2.99 -2.44 1.33; Al 2.98 2.78 -0.77; Al -2.98 2.78 -0.77; Al 0.00 4.38 1.40; Ru 1.50 -3.15 -3.04; Ru -1.50 -3.15 -3.04; Ru 1.49 -0.43 -4.41; Ru -1.49 -0.43 -4.41; Ru 1.51 3.48 -2.94; Ru -1.51 3.48 -2.94; Ru 4.47 0.86 -1.68; Ru 4.47 -1.86 -0.56; Ru 1.47 1.24 4.52; Ru -1.47 1.24 4.52; Ru 1.50 -4.53 1.23; Ru -1.50 -4.53 1.23; Al 0.00 3.18 3.77; Al 2.95 -3.88 -1.03; Al -2.95 -3.88 -1.03; Al 2.96 1.55 -3.75; Al -2.96 1.55 -3.75; Ru -1.50 4.92 -0.42; Ru 1.50 4.92 -0.42; Al 0.00 -0.79 5.13; Al 0.00 -3.45 3.90; Ru 4.47 2.39 1.58; Al 3.00 4.40 1.42; Al -3.00 4.40 1.42; Ru 4.47 -1.43 3.02; Al 0.00 -2.48 -5.03; Al 2.97 3.19 3.79; Al -2.98 3.19 3.79; Al 3.00 -3.45 3.85; Al -3.00 -3.45 3.85; Al 2.98 -0.78 5.14; Al -2.98 -0.78 5.14; Al 0.00 5.53 -2.44; Ru 1.48 -5.79 -1.77; Ru -1.49 -5.79 -1.77; Ru 4.47 -3.14 -3.04; Ru 4.47 -0.43 -4.39; Ru 1.49 5.24 3.14; Ru -1.49 5.24 3.14; Ru 1.48 2.23 -5.74; Ru -1.49 2.23 -5.74; Al 2.98 -2.47 -5.03; Al -2.98 -2.47 -5.03; Ru 4.47 3.45 -2.92; Al 0.00 -5.12 -3.78; Al 0.00 -6.40 0.11; Al 0.00 0.27 -6.41; Ru 4.47 -4.50 1.23; Al 0.00 4.17 -4.96; Ru 4.47 1.25 4.54; Ru 1.50 -2.75 5.83; Ru -1.50 -2.75 5.83; Al 0.00 -6.05 2.72; Ru 4.47 4.90 -0.44; Al 2.98 5.54 -2.45; Al -2.98 5.54 -2.45; Al 0.00 1.95 6.52; Al 2.98 -5.13 -3.78; Al -2.98 -5.13 -3.78; Al 2.99 -6.40 0.10; Al -2.99 -6.40 0.10; Al 2.98 0.27 -6.41; Al -2.99 0.27 -6.41; Al 2.98 4.17 -4.96; Al -2.99 4.17 -4.96; Ru 1.49 3.92 5.78; Ru -1.49 3.92 5.78; Ru 1.49 -5.39 4.55; Ru -1.50 -5.39 4.56; Al 2.98 -6.05 2.71; Al -2.99 -6.05 2.71; Ru 1.49 -0.09 7.13; Ru -1.49 -0.09 7.13; Ru 1.49 -1.76 -7.01; Ru -1.49 -1.76 -7.01; Al 2.97 1.95 6.52; Al -2.97 1.95 6.52; Ru 1.49 -4.45 -5.77; Ru -1.49 -4.45 -5.77; Ru 4.47 -5.77 -1.77; Ru 4.47 5.24 3.15; Ru 4.47 2.23 -5.73; Ru -1.49 6.19 -4.41; Ru 1.49 6.19 -4.41; Ru 4.47 -2.75 5.81; Al 0.00 5.92 5.18; Al 0.00 -2.08 7.79; Al 0.00 -4.70 6.61; Al 0.00 2.92 -7.73; Ru 4.47 3.91 5.79; Ru 4.47 -5.39 4.55; Al 2.98 5.91 5.19; Al -2.98 5.91 5.19; Ru 4.47 -0.09 7.13; Ru 4.47 -1.76 -7.01; Ru 4.47 -4.45 -5.77; Al 2.98 -2.08 7.79; Al -2.99 -2.08 7.79; Al 0.00 -3.71 -7.76; Al 2.98 -4.70 6.61; Al -2.99 -4.70 6.61; Ru 1.49 4.86 -7.02; Ru -1.49 4.86 -7.02; Ru 1.49 0.95 -8.49; Ru -1.49 0.95 -8.49; Al 2.98 2.92 -7.72; Al -2.98 2.92 -7.72; Ru 4.47 6.19 -4.41; Al 0.00 -1.13 -8.85; Al 0.00 4.59 7.78; Ru 1.49 2.61 8.52; Ru -1.49 2.61 8.52; Al 0.00 0.59 9.05; Al 0.00 -6.44 -6.38; Al 2.98 -3.71 -7.76; Al -2.98 -3.71 -7.76; Al 2.98 -1.13 -8.85; Al -2.98 -1.13 -8.85; Al 2.98 4.59 7.78; Al -2.98 4.59 7.78; Al 2.98 0.59 9.05; Al -2.98 0.59 9.05; Al 2.98 -6.45 -6.38; Al -2.98 -6.45 -6.38; Ru -1.49 -3.99 8.64; Ru 1.49 -3.99 8.64; Ru 4.47 4.86 -7.02; Ru 4.47 0.95 -8.49; Ru 1.49 6.62 7.16; Ru -1.49 6.62 7.16; Ru 4.47 2.61 8.52; Ru 1.49 -1.38 9.89; Ru -1.49 -1.38 9.89; Ru -1.49 -5.76 -8.42; Ru 1.49 -5.77 -8.42; Al 0.00 1.86 -10.24; Al 0.00 5.52 -8.84; Ru 1.49 -2.92 -9.95; Ru -1.49 -2.92 -9.95; Ru 4.47 -3.99 8.64; Ru 4.47 6.61 7.16; Al 2.98 1.86 -10.24; Al -2.98 1.86 -10.24; Al 2.98 5.52 -8.84; Al -2.98 5.52 -8.84; Ru 4.47 -1.38 9.89; Al 0.00 -6.07 9.12; Al 0.00 3.32 10.55; Ru 1.49 3.93 -10.28; Ru -1.49 3.93 -10.28; Ru 4.47 -5.76 -8.42; Ru 1.49 1.23 11.03; Ru -1.49 1.23 11.03; Ru 1.49 5.24 9.81; Ru -1.49 5.24 9.81; Al 0.00 -3.30 10.77; Ru 0.00 -0.75 -11.25; Al 0.00 -4.91 -10.15; Ru 4.47 -2.92 -9.95; Al 2.98 -6.07 9.12; Al -2.98 -6.07 9.12; Al 2.98 3.32 10.54; Al -2.98 3.32 10.54; Al 2.98 -3.30 10.77; Al -2.98 -3.30 10.77; Ru 2.98 -0.75 -11.25; Ru -2.98 -0.75 -11.25; Al 2.98 -4.91 -10.15; Al -2.98 -4.91 -10.15; Ru 4.47 3.93 -10.28; Ru 4.47 1.23 11.03; Ru 4.47 5.24 9.81; Ru 1.49 -5.44 11.13; Ru -1.49 -5.44 11.13; Al 0.00 5.86 -11.44; Ru 4.47 -5.44 11.13; Al 2.98 5.86 -11.44; Al -2.98 5.86 -11.44"}, "run_times": ["relaxations with the learned potential PET-MAD, which propose the guest's sites, 3 runs (128 to 204 atoms): 47 to 360 s each on 16 vCPUs (AMD EPYC, Intel Xeon).", "r²SCAN relaxation, 12 runs (128 to 204 atoms): 93 to 846 s each on 8 vCPUs (AMD EPYC, Intel Xeon).", "r²SCAN single point, with a search for lower electronic states, in the DFT code, 9 runs (128 to 204 atoms): 162 to 2,169 s each on 16 vCPUs (AMD EPYC, Intel Xeon, Intel Xeon Platinum 8488C).", "r²SCAN single point, with a search for lower electronic states, in the DFT code, 2 runs (128 to 204 atoms): 33 to 294 s each on one H200.", "PBEsol stresses of the perfect crystal, for its lattice, in the DFT code (2 atoms): 5 s on 16 vCPUs (AMD EPYC).", "PBEsol single point, with a search for lower electronic states, in the DFT code, 3 runs (128 to 204 atoms): 22 to 36 s each on one H100.", "RPBE stresses of the perfect crystal, for its lattice, in the DFT code (2 atoms): 5 s on 16 vCPUs (AMD EPYC).", "RPBE single point, with a search for lower electronic states, in the DFT code, 3 runs (128 to 204 atoms): 18 to 47 s each on one H200.", "RPBE single point, with a search for lower electronic states, in the DFT code, 2 runs (128 to 204 atoms): 21 to 48 s each on one H100.", "PBEsol single point, with a search for lower electronic states, in the DFT code (204 atoms): 361 s on 16 vCPUs (AMD EPYC).", "PBEsol single point, with a search for lower electronic states, in the DFT code, 2 runs (204 atoms): 29 to 41 s each on one H200.", "RPBE single point, with a search for lower electronic states, in the DFT code (204 atoms): 1,093 s on 16 vCPUs (Intel Xeon).", "r²SCAN relaxation, 7 runs (204 atoms): 1,144 to 5,032 s each on 16 vCPUs (AMD EPYC, AMD EPYC 9755, Intel Xeon).", "r²SCAN relaxation, 2 runs (204 atoms): 36 to 79 s each on one H100.", "r²SCAN single point, with a search for lower electronic states, in the DFT code (204 atoms): 170 s on one H100.", "r²SCAN single point, with a search for lower electronic states, in the DFT code, 2 runs (204 atoms): 1,725 to 1,895 s each on 32 vCPUs (AMD EPYC, Intel Xeon).", "PBEsol single point, with a search for lower electronic states, in the DFT code (204 atoms): 1,110 s on 32 vCPUs (AMD EPYC 9755).", "RPBE single point, with a search for lower electronic states, in the DFT code (204 atoms): 1,755 s on 32 vCPUs (Intel Xeon)."]}